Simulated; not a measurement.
{"formula": "MgB2", "space_group": "P6/mmm", "property": "sound speeds, the Debye temperature, and rough estimates of the thermal conductivity", "method": {"name": "Christoffel's equation for sound, starting from the crystal as relaxed in PBE", "program": "dft", "run_in": "PBE", "by_quantity": ["Debye temperature, longitudinal speed of sound, transverse speed of sound: PBE, from the elastic constants"], "in_general": "The elastic constants, from strained cells in the ground state's own method, give the speeds and the Debye temperature. Cahill's model gives the conductivity of a glass, and Slack's formula a rough one for the crystal, with no scattering calculated and the anharmonicity guessed from Poisson's ratio. In our test on 51 measured crystals, with r²SCAN's elastic constants, Slack's was typically off by a factor of 2.6, either way. The ground state's own program gives the stresses. Our own scripts fit the elastic constants to them, and apply the published formulas."}, "values": {"longitudinal_sound_speed_of_a_polycrystal_in_km/s": 10.75, "shear_sound_speed_of_a_polycrystal_in_km/s": 6.69, "Debye_mean_of_the_sound_speeds_in_km/s": 7.18, "highest_sound_speed_in_any_direction_in_km/s": 12.65, "lowest_sound_speed_in_any_direction_in_km/s": 5.16, "acoustic_impedance_of_a_polycrystal_in_MRayl": 28.4, "Debye_temperature_from_the_elastic_constants_in_K": 1005, "least_lattice_thermal_conductivity_at_300_K_by_Cahill's_model_in_W/(m_K)": 1.74, "lattice_thermal_conductivity_at_300_K_by_Slack's_formula_in_W/(m_K)": null}, "structure": {"cell": {"a": 3.074, "c": 3.526}, "sites": [["Mg", "1a", 0, 0, 0], ["B", "2d", "1/3", "2/3", 0.5]], "relaxed_in": "PBE", "starting_structure": "a measured one from the Crystallography Open Database"}, "notes_on_the_results": {"notes": ["Sound, from the elastic constants by the DFT code's PBE: in a polycrystal 10.75 km/s lengthwise and 6.69 in shear, from a bulk modulus of 148 GPa, a shear modulus of 118 GPa and a density of 2.64 g/cm³. Its acoustic impedance is 28.4 MRayl.", "The three waves' speeds in km/s are 12.65, 8.29 and 5.16 along a; 9.99, 5.16 and 5.16 along c. Over all directions they range from 5.16 to 12.65.", "Debye temperature: 1005 K, from a mean speed of 7.18 km/s, which is over the single crystal's directions and weights the slowest waves most.", "Cahill's model gives 1.74 W/(m K) at 300 K for the conductivity that its lattice would have as a glass, which is roughly the least that it could have.", "In PBE it is a metal, whose electrons carry and scatter heat, so Slack's estimate is left out."]}, "run_times": {"this_calculation": ["PBE relaxation in a fixed cell for the elastic constants, 2 runs (3 atoms, 12,096 k-points, 1 step): 4 s each on 4 vCPUs (Intel Xeon).", "PBE relaxation in a fixed cell for the elastic constants, 2 runs (3 atoms, 12,096 k-points): 14 s (3 steps) and 1.9 min (4 steps) on 16 vCPUs (Intel Xeon).", "Together these used 34 vCPU-minutes."]}}